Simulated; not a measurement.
{"formula": "FeGe2", "space_group": "I4/mcm", "property": "relaxed structure and ground state", "method": {"name": "vdW-DF3-opt2", "program": "VASP 6.6.1", "in_general": "The crystal is relaxed with density functional theory in VASP, a plane-wave PAW code, using vdW-DF3-opt2, a nonlocal van der Waals functional, with spin. DFT starts from a learned potential's guess (PET-MAD or PET-OMat) where that lies near the starting structure, and from the starting structure too where the guess goes far. A few collinear magnetic orders are tried wherever a moment survives, and the relaxation keeps the starting symmetry unless such an order lowers it. All this is at 0 K, for perfectly ordered crystals, without zero-point energy, spin–orbit coupling or a Hubbard U. VASP gives the energies, forces and stresses, and our own optimiser moves the atoms and the cell, with the stress corrected for the finite cutoff.", "caveats": ["This functional's exchange is a GGA's, which makes a magnetic insulator's gap far too narrow, or closes it. In our test rev-vdW-DF2 gave NiCl₂ 1.0 eV, where HSE06 gave 4.2."]}, "notes": ["This functional's exchange is a GGA's, which makes a magnetic insulator's gap far too narrow, or closes it. In our test rev-vdW-DF2 gave NiCl₂ 1.0 eV, where HSE06 gave 4.2."], "values": {"volume_Å3_per_atom": 14.09, "density_g_per_cm3": 7.9, "formation_energy_eV_per_atom": -0.08, "band_gap_eV": 0.0, "magnetic_order": "antiferromagnetic", "net_spin_moment_μB_per_formula_unit": 0.0, "largest_atomic_spin_moment_μB": 1.35}, "structure": {"cell": {"a": 5.865, "c": 4.916}, "sites": [["Fe", "4a", 0, 0, 0.25], ["Ge", "8h", 0.1565, 0.6565, 0]], "relaxed_in": "vdW-DF3-opt2", "starting_structure": "a calculated one from the Materials Project", "before_relaxation": {"space_group": "I4/mcm", "cell": {"a": 5.919, "c": 4.903}, "sites": [["Fe", "4a", 0, 0, 0.25], ["Ge", "8h", 0.1549, 0.6549, 0]]}}, "notes_on_the_results": {"notes": ["Relaxed FeGe₂: space group I4/mcm, 6 atoms in the primitive cell, 14.09 Å³ per atom, 7.90 g/cm³", "Neighbours: Fe has 2 Fe at 2.46 Å and 8 Ge at 2.53 Å. Ge has 4 Fe at 2.53 Å and 3 Ge (1 at 2.60 and 2 at 2.91 Å).", "Formation energy: −0.080 eV per atom, from ferromagnetic bcc Fe (space group Im-3m) and Ge (space group Fd-3m).", "Magnetism: antiferromagnetic, with no net moment. Spins are parallel out to 2.46 Å, and opposed in half of the Fe–Fe pairs at 4.15 Å and in half at 4.82 Å. The spins form alternating (110) layers, 4.1 Å apart. The moments within atomic spheres, whose radii are about 0.4 of each atom's shortest bond and so grow with it, are Fe ±1.35; Ge ±0.03 and 0.00 μB.", "This is the lowest state found from 17 collinear starts. On the structure relaxed from parallel spins, rougher runs with fewer k-points give the states these energies in meV per Fe, by the share of Fe–Fe pairs that are opposed: this order (none at 2.47 Å, half at 4.14 Å and all at 5.85 Å), −26; none at 2.47 Å, all at 4.14 Å and none at 5.85 Å, −23; none at 2.47 Å, 3/4 at 4.14 Å and half at 5.85 Å, −21; none at 2.47 Å, half at 4.14 Å and half at 5.85 Å, −14.2; parallel, 0; all at 2.47 Å, all at 4.14 Å and none at 5.85 Å (0.9 μB on Fe), +119. With each relaxed and with the full k-points, this state lies 21 meV per Fe below parallel spins. The list leaves out further states, from +47 up.", "Band gap (vdW-DF3-opt2): none, so it is a metal. The density of states at the Fermi level, averaged over about 0.1 eV, is 0.34 per eV per atom."]}, "run_times": {"this_calculation": ["VASP, vdW-DF3-opt2 single point, 16 runs: from 35 s (6 atoms, 256 k-points, light settings) to 5.3 min (12 atoms, 128 k-points, spin-polarised, light settings) on 16 vCPUs, summing to 44 min.", "VASP, vdW-DF3-opt2 single point, 4 runs (24 atoms, 64 k-points, spin-polarised, light settings): 3.9 to 8.2 min each on 32 vCPUs, summing to 26 min.", "The learned potential PET-OMat, finite-difference Hessian to precondition DFT's relaxation, 5 runs: from 7 s (6 atoms) to 10 s (12 atoms) on 4 vCPUs (Intel Xeon), summing to 41 s.", "VASP, vdW-DF3-opt2 relaxation, 5 runs (spin-polarised): from 2.8 min (6 atoms, 6×6×6 k-mesh, 3 steps) to 17 min (12 atoms, 256 k-points, 4 steps) on 16 vCPUs, summing to 41 min.", "VASP, vdW-DF3-opt2 single point with band energies (12 atoms, 256 k-points, bands at 133 k-points, spin-polarised): 18 min on 16 vCPUs (AMD EPYC).", "Together these used 41 vCPU-hours."]}}